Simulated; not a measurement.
{"formula": "CdInAsS", "space_group": "R3m", "property": "point defect", "of": {"defect": "Cd on In's site"}, "method": {"name": "HSE06 supercell at one k-point, with the atoms held where r²SCAN+rVV10 left them after a search in PBEsol, and corrected for its size", "program": "VASP 6.6.1, with our DFT code for the band gap and the permittivities, and pydefect 0.10.1 for the correction"}, "notes": ["Charges from +1 to −1 were calculated, in a supercell of 48 atoms whose images lie 11.2 Å apart. There, at one mean-value k-point, away from Γ, VASP relaxed ten defect structures with PBEsol, and then, with r²SCAN+rVV10, the best at each charge that the defect held. A relaxation stops, often at its first step in the second functional, once it is predicted to gain under 4 meV more in the first or 8 meV in the second, and that gain is counted. One that runs out of steps may have up to 50 meV left. The size correction (after Kumagai and Oba) uses a static permittivity of 11.4 to 12.4 by axis.", "Only the nearest neighbours are listed, so longer bonds may be left out."], "caution": "Some of these results are doubtful; see the notes after them.", "values": {"host_band_gap_eV": 0.91, "stable_charges": [0, -1], "transition_levels": [{"charges": "0/-1", "above_valence_band_eV": null, "below_conduction_band_eV": null}]}, "structure": {"cell": {"a": 4.232, "c": 20.628}, "sites": [["Cd", "3a", 0, 0, 0], ["In", "3a", 0, 0, 0.4981], ["As", "3a", 0, 0, 0.8733], ["S", "3a", 0, 0, 0.3753]], "relaxed_in": "r²SCAN+rVV10", "starting_structure": "a calculated one, made by putting other elements into a structure from the Materials Project or the Crystallography Open Database and relaxing it with the learned potential PET-OMat"}, "ground_state": {"method": "r²SCAN+rVV10", "program": "our DFT code", "energy_above_hull_meV_per_atom": 20, "magnetic_order": "none"}, "notes_on_the_results": {"notes": ["VASP then ran HSE06 on two of the defect's structures and on the perfect cell, with the atoms held. Those are the states that were stable in r²SCAN or might become so, and the hybrid hasn't tested any other charge. The valence-band top is the perfect cell's highest level, moved by r²SCAN's step from its k-point to the true top, and the gap of 0.9 eV is HSE06's by our DFT code.", "A carrier is widely spread in the hybrid. In so small a cell its exchange with itself and the size correction then make its level too deep, so that isn't settled. In our tests such acceptors came out 0.15 to 0.35 eV deeper than measured.", "As the Fermi level rises through the gap, the defect's charge goes from 0 to −1. (0/−1) isn't settled, and came out 0.19 eV above the valence-band top and 0.73 eV below the conduction-band bottom. No positive state was found to be stable in the gap.", "Counting from the valence-band top, the study from r²SCAN+rVV10's energies, in the same gap, has (0/−1) at 0.05 eV.", "At a charge of −1, it has 1 S at 2.54 Å and 3 As at 2.60 Å, where In had 1 S at 2.53 Å and 3 As at 2.59 Å. At a charge of 0, with one unpaired electron, it has 1 S at 2.52 Å and 3 As at 2.59 to 2.66 Å, where In had 1 S at 2.53 Å and 3 As at 2.59 Å.", "At a charge of 0 a carrier has a wide orbital, which in so small a cell gains up to 0.10 eV too much by exchange with itself, so it may be bound that much less.", "The remaining notes are on the crystal's structure and ground state.", "At its size, the gap in r²SCAN+rVV10 is typically 20 to 40% too narrow, by our tests, and can be under half the real one."], "on_the_method": {"known_error": "This sort of defect wasn't checked systematically, but donors' levels deeper than 0.1 eV were 0.3 eV from measured ones on average, and anion vacancies' 0.5 eV."}}, "run_times": {"this_property": ["Our DFT code, r²SCAN single point, 2 runs (4 atoms): 3 s (108 k-points) and 4 s (392 k-points) on 4 vCPUs.", "Our DFT code, r²SCAN single point with band energies, 4 runs (4 atoms, 242 k-points): from 5 s (bands at 19 k-points) to 9 s (bands at 150 k-points) on 4 vCPUs (Intel Xeon), summing to 28 s.", "Our DFT code, HSE06 single point with band energies (4 atoms, 196 k-points, bands at 1 k-point): 35 s on 16 vCPUs (AMD EPYC).", "Our DFT code, r²SCAN single point with band energies (4 atoms, 196 k-points, bands at 4 k-points): 7 s on 4 vCPUs (AMD EPYC).", "Our DFT code, r²SCAN DFPT Γ-point phonons, permittivity and Born charges with their ground state (4 atoms, 392 k-points, further k-points of its own for the field's response): 40 s on 16 vCPUs (AMD EPYC).", "pydefect, finite-size charge corrections, 10 runs: 2 to 3 s each on 4 vCPUs (AMD EPYC), summing to 21 s.", "Its runs, timed or not, include those on the perfect crystal, and the semilocal search for the defect's structures."]}}